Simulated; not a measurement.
{"formula": "Ta", "space_group": "Im-3m", "property": "dilute substitutional solute", "of": {"solute": "Cu"}, "method": {"name": "r²SCAN supercell, relaxed in a fixed cell and corrected for its strain", "program": "dft", "known_error": "In pure non-magnetic metals, plain r²SCAN missed 22 measured heats of solution by 0.13 eV on average and up to 0.5, 32 changes of volume by 0.6 Å³ and up to 3.8, with transition metals' the worst, and 18 bindings with a vacancy by 0.07 eV and up to 0.2, and all three heats at saturation were 0.3 to 0.7 eV too high."}, "notes": ["One atom of Cu took the place of one of Ta in a supercell of 54 atoms that repeats every 9.9 Å, and the atoms were relaxed in the fixed cell.", "No site between the atoms was calculated. Each relaxation kept its starting symmetry, so a lower form with less would have been missed. Zero-point motion and the entropy of vibrations are left out.", "The values leave out spin–orbit coupling.", "The remaining notes are on the crystal's structure and ground state.", "A real form can lie above another if it is made at high pressure or temperature. DFT can also misrank two forms, as r²SCAN puts rutile above anatase, and hcp Co above bcc."], "caution": "The crystal's structure or ground state is in some doubt; see the notes after the results.", "values": {"replaces": "Ta", "heat_of_solution_from_its_element_eV": 0.74, "heat_of_solution_at_saturation_eV": 0.74, "change_of_volume_Å3_per_solute_atom": -5.7, "strongest_binding_with_a_neighbouring_vacancy_eV": 0.5}, "structure": {"cell": {"a": 3.305}, "sites": [["Ta", "2a", 0, 0, 0]], "relaxed_in": "r²SCAN", "starting_structure": "a measured one from the Crystallography Open Database"}, "ground_state": {"method": "r²SCAN", "program": "dft", "energy_above_hull_meV_per_atom": 9, "magnetic_order": "none"}, "notes_on_the_results": {"notes": ["Its heat of solution is 0.74 eV, counted from fcc Cu (space group Fm-3m). None of the compounds of Cu that were calculated would form first, so the heat at saturation is the same. The higher that is, the less dissolves.", "Relaxing moves the nearest atoms: 14 Ta by under 0.01 Å on average. By the cell's stress and the host's bulk modulus, each atom of Cu would shrink the crystal by 5.7 Å³, or 31% of a mean atom's volume. For the fixed cell's strain, 0.01 eV has been taken off its energy there. The Cu has next to no moment.", "Its binding energy with a vacancy of Ta at 3.30 Å is 0.50 eV, so they attract. There the Cu moves 0.08 Å away from the empty site. With other neighbours it is 0.09 eV for Ta at 2.86 Å. Each is counted from the solute and the vacancy in cells of their own, with every cell corrected for its strain.", "The remaining notes are on the crystal's structure and ground state.", "The crystal lies 9 meV per atom above another structure of this formula, a measured one (COD 2105715) in space group P-42_1m."]}, "run_times": {"this_property": ["Choice of a supercell: 4 s on 16 vCPUs (Intel Xeon).", "r²SCAN single point, 3 runs (1 atom, 6,912 k-points): 4 to 5 s each on 4 vCPUs (AMD EPYC), summing to 14 s.", "r²SCAN single point, 8 runs: from 24 s (53 atoms, 3×3×3 k-mesh, spin-polarised) to 1.8 min (53 atoms, 128 k-points) on 16 vCPUs (AMD EPYC), summing to 7.2 min.", "r²SCAN relaxation in a fixed cell, 8 runs (3×3×3 k-mesh): from 13 s (54 atoms, 3 steps) to 67 s (53 atoms, 7 steps) on 16 vCPUs (AMD EPYC), summing to 4.7 min.", "Together these used 3.2 vCPU-hours.", "Its runs, timed or not, include those on the perfect crystal, but not any shared ones behind its elements' energies and its competing phases."]}}